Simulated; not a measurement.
{"case": "Zn in place of Al or Ga at the interface of Al₀.₂₅Ga₀.₇₅As on GaAs(001)", "method": "The results below are calculated by density functional theory, and not measured. Each follows the name of its functional. The learned potential PET-MAD relaxed 91 starting structures. From its lowest and displacements of the best, r²SCAN in our DFT code (PAW, 500 eV, Gaussian smearing of 0.1 eV) relaxed 20 to 0.02 eV/Å on a shifted 3×3 k-mesh, and gave the listed sites' values on 7×7. The cell keeps the clean superlattice's size. HSE06, also in our DFT code, ran on the whole cell at r²SCAN's structures. Its value is its difference from r²SCAN on 2×2, added to r²SCAN's. Taking that on 2×2 with another shift instead moves the energies and shifts that are given by up to 0.01 eV. For 4 of HSE06's sites our DFT code warned that a state with a gap or unpaired electrons might lie lower, which wasn't pursued. Band edges are the bulk crystal's in the same functional, placed in the cell by the potential at its atoms. For the lower density, only each region's lowest site, and any undistorted rival of a distorted one, were relaxed again by r²SCAN in a wider cell, with spin where they had it and values on 4×4. The meshes leave a change of under about 0.03 eV between the densities unresolved. A site has spin only where a moment is given. Nothing has spin–orbit coupling.", "check_against_measurements": "Eight partition energies, of B, P and As between Si or Ge and SiGe and of Be and Zn at junctions on GaAs and InP, were compared with values worked out from measured concentrations, after scaling to the measured alloy where that differed. r²SCAN had the preferred side right in all eight and missed them by 0.05 eV (root mean square), and HSE06 by 0.07 eV, against 0.12 eV for guessing no preference. Arsenic was tested only against Ge, and the values on Si are means over two ordered alloys, of which that with 25% Ge gave P no preference. No measurement tested the segregation energies to the interface itself, the shifts, the offsets, any interstitial, any other dopant or host, or any other sort of junction.", "numerical_checks": "In 13 cases at such junctions, r²SCAN single points in VASP came within 0.02 eV of our DFT code's for one segregation energy each and any shift, and a finer k-mesh moved those by up to 0.02 eV. A longer search found no lower site for that energy. In eight more, with Li, Na, Cu, Br, Tl, Pb, Sc and Cd, r²SCAN in VASP came within 0.03 eV.", "limits": "This is one ordered interface at 0 K, with one dopant atom in each cell. It has no steps, dislocations, vacancies, clusters or second phases, which can dominate a real sample, and nothing tests whether so much of the dopant would dissolve.", "interface": "Calculated figures here are r²SCAN's, unless another method is named. The cell is a coherent (001) superlattice of 28 Å of GaAs and 28 Å of Al₀.₂₅Ga₀.₇₅As, in the zinc-blende structure, at r²SCAN's lattice constant of GaAs (a = 5.667 Å). The Al₀.₂₅Ga₀.₇₅As has under 0.1% of strain. The Al₀.₂₅Ga₀.₇₅As is an ordered stand-in for the random alloy, in which every As has one Al and three Ga neighbours. Its cation planes are alternately half Al and pure Ga, and the boundary is taken at the plane of Ga before the first with Al. The atoms and the period were relaxed in r²SCAN from the ideal lattice's sites. No intermixed or stepped interface was tried, and there are no dislocations.", "definitions": "The segregation energy is that of the cell with Zn on the lowest site found at the interface, less that with it on the lowest found in one side's interior, both in place of Al or Ga. It is negative where the dopant prefers the interface, which reaches from about 3.5 Å under the boundary to 3.5 Å over it. The boundary is the height at which GaAs, below, meets Al₀.₂₅Ga₀.₇₅As. The energies in sites count from that lowest site at the interface. Every cell is neutral and has one dopant, so in an interior too the dopants form a sheet. Its carriers can pass to the other side, 1 to 2 nm away, so that reference isn't a bulk crystal's at a set Fermi level. The shift is the rise that the dopant gives to the bands of Al₀.₂₅Ga₀.₇₅As against those of GaAs, from the electrostatic potential at each side's deep atoms, followed along its slope to the boundary. Only one of the cell's two interfaces is doped. An offset is the edge of Al₀.₂₅Ga₀.₇₅As less that of GaAs. Sites that replace different atoms are compared at the chemical potentials that the crystals GaAs and AlGa₃As₄ set. It wasn't tried in place of As or as an interstitial, where it may lie lower.", "dopant_density_in_1e14_per_cm2": 1.56, "segregation_energy_eV": {"from the interior of GaAs": {"r2SCAN": 0.02, "HSE06": 0.02}, "from the interior of Al₀.₂₅Ga₀.₇₅As": {"r2SCAN": -0.05, "HSE06": -0.04}}, "band_offset_shift_eV": {"r2SCAN": null, "HSE06": null}, "lowest_site_at_the_interface": {"relaxed_in": "r2SCAN", "place": "the third atomic layer of GaAs", "sort": "in place of Ga", "height_over_the_boundary_A": -2.8, "neighbours": "4 As at 2.43 Å", "replaces_atom": 71}, "partition_energy_eV": {"inside Al₀.₂₅Ga₀.₇₅As less inside GaAs": {"r2SCAN": 0.07, "HSE06": 0.06}}, "band_offsets_eV": {"r2SCAN": {"clean": {"valence": -0.13, "conduction": 0.21}}, "HSE06": {"clean": {"valence": -0.13, "conduction": 0.19}}}, "at_a_lower_density_in_r2SCAN": {"dopant_density_in_1e14_per_cm2": 0.78, "segregation_energy_eV": {"from the interior of GaAs": 0.02, "from the interior of Al₀.₂₅Ga₀.₇₅As": -0.07}, "band_offset_shift_eV": null, "neighbours_at_the_interface": "4 As at 2.44 Å"}, "sites": [{"relaxed_in": "r2SCAN", "place": "the interior of GaAs", "sort": "in place of Ga", "height_over_the_boundary_A": -14.2, "neighbours": "4 As at 2.43 Å", "replaces_atom": 37, "counts_as_the_interface": false, "energy_eV": {"r2SCAN": -0.02, "HSE06": -0.02}}, {"relaxed_in": "r2SCAN", "place": "the seventh atomic layer of GaAs", "sort": "in place of Ga", "height_over_the_boundary_A": -8.5, "neighbours": "4 As at 2.43 Å", "replaces_atom": 53, "counts_as_the_interface": false, "energy_eV": {"r2SCAN": -0.02}}, {"relaxed_in": "r2SCAN", "place": "the third atomic layer of GaAs", "sort": "in place of Ga", "height_over_the_boundary_A": -2.8, "neighbours": "4 As at 2.43 Å", "replaces_atom": 71, "counts_as_the_interface": true, "energy_eV": {"r2SCAN": 0.0, "HSE06": 0.0}, "band_offset_shift_eV": {"r2SCAN": null, "HSE06": null}}, {"relaxed_in": "r2SCAN", "place": "the first atomic layer of GaAs", "sort": "in place of Ga", "height_over_the_boundary_A": 0.0, "neighbours": "4 As at 2.43 Å", "replaces_atom": 77, "counts_as_the_interface": true, "energy_eV": {"r2SCAN": 0.02, "HSE06": 0.02}, "band_offset_shift_eV": {"r2SCAN": null, "HSE06": null}}, {"relaxed_in": "r2SCAN", "place": "the second atomic layer of Al₀.₂₅Ga₀.₇₅As", "sort": "in place of Al", "height_over_the_boundary_A": 2.8, "neighbours": "4 As at 2.43 Å", "replaces_atom": 85, "counts_as_the_interface": true, "energy_eV": {"r2SCAN": 0.02}, "band_offset_shift_eV": {"r2SCAN": null}}, {"relaxed_in": "r2SCAN", "place": "the second atomic layer of Al₀.₂₅Ga₀.₇₅As", "sort": "in place of Ga", "height_over_the_boundary_A": 2.8, "neighbours": "4 As at 2.43 to 2.44 Å", "replaces_atom": 87, "counts_as_the_interface": true, "energy_eV": {"r2SCAN": 0.03}, "band_offset_shift_eV": {"r2SCAN": null}}, {"relaxed_in": "r2SCAN", "place": "the interior of Al₀.₂₅Ga₀.₇₅As", "sort": "in place of Ga", "height_over_the_boundary_A": 11.3, "neighbours": "4 As at 2.43 Å", "replaces_atom": 109, "counts_as_the_interface": false, "energy_eV": {"r2SCAN": 0.06}}, {"relaxed_in": "r2SCAN", "place": "the interior of Al₀.₂₅Ga₀.₇₅As", "sort": "in place of Al", "height_over_the_boundary_A": 14.2, "neighbours": "4 As at 2.43 Å", "replaces_atom": 117, "counts_as_the_interface": false, "energy_eV": {"r2SCAN": 0.05, "HSE06": 0.04}}], "change_in_an_electrons_potential_energy": {"about": "In r²SCAN, with the dopant on that lowest site: the median over the other atoms in slices of 4 Å, against the deep atoms of GaAs.", "height_over_the_boundary_A": [-26, -22, -18, -14, -10, -6, -1, 2, 6, 10, 14, 18, 22, 26, 28], "eV": [-0.04, -0.04, -0.03, -0.01, 0.04, 0.21, 0.25, 0.16, 0.09, 0.04, 0.02, 0.0, -0.01, -0.02, -0.03]}, "why_null": ["For r²SCAN's shift, HSE06's shift, the lower density's shift and a shift in sites: the doped cell has a partly filled band or bent bands, so that the shift depends on where it's read."], "structures": {"about": "Cartesian positions in Å, both relaxed in r²SCAN. The doped one has the lowest site at the interface, and began from PET-MAD's relaxed structure. Atoms count from 1.", "cell": [[8.0147, 0.0, 0.0], [0.0, 8.0147, 0.0], [0.0, 0.0, 56.6979]], "boundary_z": 27.62, "clean": ["As 4.007 2.005 0.701", "As -0.001 6.013 0.701", "As 4.007 6.010 0.701", "As -0.001 2.002 0.701", "Ga -0.001 0.000 2.118", "Ga 4.007 4.007 2.118", "Ga 4.007 0.000 2.116", "Ga 0.000 4.007 2.116", "As 2.004 0.000 3.534", "As 6.011 4.007 3.534", "As 6.010 0.000 3.534", "As 2.003 4.007 3.534", "Ga 2.004 2.003 4.951", "Ga 6.011 6.011 4.951", "Ga 2.004 6.011 4.951", "Ga 6.011 2.004 4.951", "As 4.008 2.003 6.367", "As 0.000 6.011 6.368", "As 4.007 6.010 6.368", "As 0.000 2.003 6.367", "Ga 0.000 0.000 7.784", "Ga 4.007 4.007 7.784", "Ga 4.007 0.000 7.784", "Ga 0.000 4.007 7.784", "As 2.004 0.000 9.201", "As 6.011 4.007 9.201", "As 6.011 0.000 9.201", "As 2.004 4.007 9.201", "Ga 2.004 2.003 10.618", "Ga 6.011 6.011 10.618", "Ga 2.003 6.011 10.618", "Ga 6.011 2.004 10.618", "As 4.007 2.004 12.035", "As 0.000 6.011 12.035", "As 4.007 6.011 12.035", "As 0.000 2.004 12.034", "Ga -0.001 0.000 13.451", "Ga 4.007 4.008 13.451", "Ga 4.007 0.000 13.452", "Ga -0.001 4.007 13.451", "As 2.003 0.001 14.868", "As 6.010 4.008 14.868", "As 6.010 0.001 14.868", "As 2.003 4.008 14.868", "Ga 2.003 2.004 16.284", "Ga 6.010 6.012 16.285", "Ga 2.003 6.012 16.285", "Ga 6.010 2.005 16.284", "As 4.006 2.004 17.701", "As -0.001 6.012 17.701", "As 4.006 6.012 17.701", "As -0.001 2.005 17.701", "Ga -0.001 0.001 19.118", "Ga 4.006 4.008 19.118", "Ga 4.006 0.001 19.119", "Ga -0.001 4.008 19.118", "As 2.002 0.001 20.535", "As 6.009 4.008 20.535", "As 6.009 0.001 20.535", "As 2.002 4.008 20.535", "Ga 2.002 2.004 21.952", "Ga 6.009 6.011 21.952", "Ga 2.002 6.012 21.952", "Ga 6.010 2.004 21.952", "As 4.006 2.004 23.368", "As -0.002 6.011 23.368", "As 4.005 6.012 23.368", "As -0.002 2.005 23.368", "Ga -0.001 0.001 24.784", "Ga 4.006 4.008 24.784", "Ga 4.006 0.000 24.786", "Ga -0.001 4.008 24.786", "As 2.001 0.000 26.201", "As 6.008 4.007 26.201", "As 6.011 0.000 26.201", "As 2.004 4.007 26.201", "Ga 2.003 2.003 27.618", "Ga 6.010 6.011 27.618", "Ga 2.003 6.011 27.618", "Ga 6.010 2.003 27.618", "As 4.007 2.003 29.037", "As 0.000 6.011 29.037", "As 4.007 6.011 29.037", "As -0.001 2.003 29.037", "Al 0.000 0.000 30.454", "Al 4.008 4.007 30.453", "Ga 4.007 0.000 30.456", "Ga -0.001 4.007 30.456", "As 2.001 -0.001 31.872", "As 6.009 4.006 31.872", "As 6.013 -0.001 31.872", "As 2.006 4.006 31.872", "Ga 2.004 2.003 33.291", "Ga 6.011 6.010 33.291", "Ga 2.004 6.010 33.291", "Ga 6.011 2.003 33.291", "As 4.008 2.004 34.710", "As 0.000 6.012 34.710", "As 4.008 6.009 34.710", "As 0.000 2.002 34.710", "Al 0.000 0.000 36.127", "Al 4.007 4.007 36.127", "Ga 4.007 0.000 36.127", "Ga 0.000 4.007 36.127", "As 2.003 0.000 37.544", "As 6.010 4.007 37.545", "As 6.013 0.000 37.544", "As 2.006 4.007 37.544", "Ga 2.004 2.004 38.964", "Ga 6.011 6.011 38.964", "Ga 2.004 6.011 38.964", "Ga 6.011 2.003 38.964", "As 4.008 2.005 40.383", "As 0.000 6.013 40.383", "As 4.008 6.010 40.383", "As 0.000 2.002 40.383", "Al 0.000 0.000 41.800", "Al 4.007 4.008 41.800", "Ga 4.007 0.000 41.800", "Ga -0.001 4.007 41.800", "As 2.002 0.001 43.217", "As 6.009 4.008 43.217", "As 6.012 0.001 43.217", "As 2.005 4.008 43.217", "Ga 2.003 2.004 44.636", "Ga 6.010 6.011 44.637", "Ga 2.003 6.012 44.636", "Ga 6.010 2.004 44.636", "As 4.006 2.006 46.056", "As -0.001 6.013 46.056", "As 4.006 6.010 46.055", "As -0.001 2.003 46.055", "Al -0.001 0.000 47.473", "Al 4.006 4.008 47.473", "Ga 4.006 0.001 47.472", "Ga -0.001 4.008 47.472", "As 2.001 0.001 48.890", "As 6.008 4.008 48.890", "As 6.011 0.001 48.890", "As 2.003 4.008 48.890", "Ga 2.002 2.005 50.309", "Ga 6.010 6.012 50.309", "Ga 2.002 6.012 50.309", "Ga 6.010 2.004 50.309", "As 4.006 2.007 51.728", "As -0.001 6.014 51.728", "As 4.006 6.010 51.728", "As -0.001 2.002 51.728", "Al -0.001 0.001 53.147", "Al 4.006 4.008 53.147", "Ga 4.006 0.001 53.144", "Ga -0.001 4.008 53.144", "As 2.003 0.000 54.563", "As 6.010 4.008 54.563", "As 6.010 0.001 54.563", "As 2.003 4.007 54.563", "Ga 2.003 2.004 55.982", "Ga 6.010 6.011 55.982", "Ga 2.003 6.011 55.982", "Ga 6.011 2.004 55.982"], "doped": ["As 4.002 1.996 0.714", "As -0.006 6.003 0.715", "As 4.002 6.000 0.714", "As -0.006 1.993 0.715", "Ga -0.005 -0.009 2.133", "Ga 4.002 3.998 2.133", "Ga 4.002 -0.009 2.130", "Ga -0.005 3.998 2.130", "As 1.999 -0.009 3.550", "As 6.006 3.998 3.550", "As 6.005 -0.009 3.550", "As 1.998 3.998 3.550", "Ga 1.998 1.994 4.967", "Ga 6.006 6.002 4.967", "Ga 1.998 6.002 4.967", "Ga 6.006 1.994 4.967", "As 4.002 1.994 6.386", "As -0.005 6.002 6.385", "As 4.002 6.002 6.386", "As -0.005 1.994 6.385", "Ga -0.005 -0.009 7.803", "Ga 4.002 3.998 7.803", "Ga 4.002 -0.009 7.804", "Ga -0.005 3.998 7.803", "As 1.998 -0.009 9.222", "As 6.006 3.998 9.221", "As 6.006 -0.009 9.222", "As 1.998 3.998 9.221", "Ga 1.998 1.995 10.640", "Ga 6.006 6.002 10.640", "Ga 1.998 6.002 10.640", "Ga 6.006 1.995 10.640", "As 4.002 1.995 12.057", "As -0.005 6.002 12.058", "As 4.002 6.001 12.057", "As -0.005 1.995 12.058", "Ga -0.005 -0.009 13.477", "Ga 4.002 3.998 13.477", "Ga 4.002 -0.009 13.474", "Ga -0.005 3.998 13.478", "As 2.000 -0.009 14.891", "As 6.006 3.998 14.894", "As 6.005 -0.009 14.891", "As 1.999 3.998 14.894", "Ga 2.000 1.993 16.314", "Ga 6.004 6.003 16.314", "Ga 2.001 6.003 16.314", "Ga 6.004 1.993 16.314", "As 4.002 1.993 17.730", "As -0.005 6.007 17.724", "As 4.002 6.003 17.730", "As -0.005 1.989 17.724", "Ga -0.005 -0.009 19.157", "Ga 4.002 3.998 19.153", "Ga 4.002 -0.009 19.158", "Ga -0.005 3.998 19.137", "As 1.998 -0.009 20.567", "As 6.015 3.998 20.549", "As 6.007 -0.009 20.567", "As 1.990 3.998 20.549", "Ga 2.016 2.004 21.989", "Ga 5.989 5.992 21.989", "Ga 2.016 5.992 21.989", "Ga 5.989 2.004 21.989", "As 4.003 1.973 23.391", "As -0.005 6.011 23.386", "As 4.002 6.023 23.390", "As -0.005 1.985 23.386", "Ga -0.005 -0.009 24.844", "Ga 4.002 3.998 24.742", "Zn 4.003 -0.010 24.796", "Ga -0.005 3.998 24.795", "As 2.018 -0.010 26.193", "As 5.995 3.998 26.199", "As 5.987 -0.010 26.193", "As 2.010 3.998 26.199", "Ga 1.989 1.976 27.599", "Ga 6.016 6.019 27.599", "Ga 1.989 6.019 27.599", "Ga 6.016 1.977 27.599", "As 4.003 1.995 29.021", "As -0.004 5.993 29.039", "As 4.003 6.001 29.021", "As -0.005 2.003 29.039", "Al -0.005 -0.009 30.439", "Al 4.002 3.998 30.434", "Ga 4.003 -0.009 30.433", "Ga -0.005 3.998 30.453", "As 1.999 -0.010 31.862", "As 6.000 3.998 31.867", "As 6.006 -0.010 31.862", "As 2.005 3.998 31.867", "Ga 2.000 1.992 33.281", "Ga 6.004 6.003 33.281", "Ga 2.000 6.003 33.281", "Ga 6.004 1.992 33.281", "As 4.002 1.994 34.706", "As -0.005 6.003 34.703", "As 4.002 6.001 34.706", "As -0.005 1.992 34.703", "Al -0.005 -0.010 36.120", "Al 4.002 3.998 36.121", "Ga 4.002 -0.010 36.123", "Ga -0.005 3.998 36.119", "As 1.996 -0.009 37.542", "As 6.005 3.998 37.541", "As 6.008 -0.009 37.542", "As 2.000 3.998 37.541", "Ga 1.998 1.995 38.961", "Ga 6.006 6.001 38.961", "Ga 1.998 6.001 38.961", "Ga 6.006 1.995 38.960", "As 4.002 1.996 40.382", "As -0.005 6.003 40.382", "As 4.002 6.000 40.382", "As -0.005 1.993 40.382", "Al -0.005 -0.009 41.800", "Al 4.002 3.998 41.800", "Ga 4.002 -0.009 41.799", "Ga -0.005 3.998 41.800", "As 1.997 -0.009 43.219", "As 6.004 3.998 43.219", "As 6.007 -0.009 43.219", "As 2.000 3.998 43.219", "Ga 1.998 1.994 44.638", "Ga 6.006 6.002 44.638", "Ga 1.998 6.002 44.638", "Ga 6.006 1.994 44.638", "As 4.002 1.996 46.060", "As -0.005 6.004 46.060", "As 4.002 6.000 46.060", "As -0.005 1.993 46.060", "Al -0.005 -0.009 47.478", "Al 4.002 3.998 47.478", "Ga 4.002 -0.009 47.477", "Ga -0.005 3.998 47.477", "As 1.997 -0.009 48.896", "As 6.004 3.998 48.896", "As 6.007 -0.009 48.896", "As 2.000 3.998 48.896", "Ga 1.998 1.994 50.316", "Ga 6.006 6.002 50.316", "Ga 1.998 6.002 50.316", "Ga 6.006 1.994 50.316", "As 4.002 1.997 51.737", "As -0.006 6.004 51.737", "As 4.002 5.999 51.737", "As -0.005 1.992 51.737", "Al -0.006 -0.009 53.156", "Al 4.002 3.998 53.156", "Ga 4.002 -0.009 53.153", "Ga -0.006 3.998 53.153", "As 1.998 -0.009 54.574", "As 6.005 3.998 54.574", "As 6.006 -0.009 54.574", "As 1.998 3.998 54.574", "Ga 1.998 1.994 55.994", "Ga 6.006 6.002 55.994", "Ga 1.998 6.002 55.994", "Ga 6.006 1.994 55.994"]}, "run_times": ["r²SCAN relaxation in our DFT code, 21 runs (160 atoms): 256 to 800 s each on 16 vCPUs (AMD EPYC).", "search of the dopant's sites with the learned potential PET-MAD (160 atoms): 133 s on 16 vCPUs (Intel Xeon).", "r²SCAN single point in our DFT code, 12 runs (2 to 160 atoms): 5 to 134 s each on 16 vCPUs (AMD EPYC).", "r²SCAN single point in our DFT code, 17 runs (160 atoms): 232 to 637 s each on 32 vCPUs (AMD EPYC).", "HSE06 single point in our DFT code, 10 runs (160 atoms): 171 to 220 s each on 32 vCPUs (AMD EPYC).", "HSE06 single point in our DFT code, 2 runs (2 to 8 atoms): 9 to 20 s each on 16 vCPUs (AMD EPYC).", "r²SCAN relaxation in our DFT code, 4 runs (320 atoms): 217 to 411 s each on 32 vCPUs (AMD EPYC).", "r²SCAN single point in our DFT code, 4 runs (320 atoms): 337 to 1,423 s each on 60 vCPUs (AMD EPYC, Intel Xeon).", "r²SCAN band edges of a bulk crystal in our DFT code, 4 runs (2 to 8 atoms): 2 to 15 s each on 16 vCPUs (AMD EPYC).", "HSE06 band edges of a bulk crystal in our DFT code, 2 runs (2 to 8 atoms): 8 to 34 s each on 16 vCPUs (AMD EPYC)."]}